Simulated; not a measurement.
{"formula": "Zr5Ge3", "space_group": "P6_3/mcm", "property": "magnetic order and moments", "units": {"net spin moment": "μB per formula unit"}, "notes": ["A ground state's magnetic order is among collinear orders.", "A ground state's net spin moment is of the spins alone.", "A hybrid's magnetic order is among a few collinear orders from r²SCAN's search.", "The starting structure is a calculated one from the Materials Project, with 16 atoms in the primitive cell.", "Each ground state has the lowest of a few collinear magnetic orders, which needn't be the real crystal's.", "A method without structure_from relaxed the crystal itself. Its time sums all of its runs on this crystal, with any search of magnetic orders. A method with structure_from starts from that ground state, whose runs its time leaves out, and so does one with relaxed_again_from, which then relaxes the crystal by its own method. Runs on elements and free atoms, which many crystals share, are mostly left out too. Machines differ, so like runs' times can differ severalfold. K-points are counted before symmetry."], "calculated": {"the local density approximation": [{"method": "LDA", "program": "our DFT code", "values": {"magnetic order": "none", "net spin moment": 0.0}, "vCPU_hours": 0.18, "longest_run": "Our DFT code, LDA relaxation (16 atoms, 175 k-points, 5 steps): 18 s on 16 vCPUs (Intel Xeon)"}], "GGAs": [{"method": "BLYP", "program": "our DFT code", "values": {"magnetic order": "none", "net spin moment": 0.0}, "vCPU_hours": 0.58, "longest_run": "Our DFT code, BLYP single point (32 atoms, 108 k-points, spin-polarised, light settings): 46 s on 16 vCPUs (Intel Xeon)"}, {"method": "PBE", "program": "VASP 6.6.1", "values": {"magnetic order": "none", "net spin moment": 0.0}}, {"method": "PBE", "program": "our DFT code", "values": {"magnetic order": "none", "net spin moment": 0.0}, "vCPU_hours": 0.28, "longest_run": "Our DFT code, PBE single point with band energies (16 atoms, 175 k-points, bands at 78 k-points): 29 s on 16 vCPUs (Intel Xeon)"}, {"method": "PBEsol", "program": "our DFT code", "values": {"magnetic order": "none", "net spin moment": 0.0}, "vCPU_hours": 0.13, "longest_run": "Our DFT code, PBEsol single point (16 atoms, 175 k-points, spin-polarised, light settings): 16 s on 4 vCPUs (AMD EPYC)"}, {"method": "PBEsol", "program": "VASP 6.6.1", "values": {"magnetic order": "none", "net spin moment": 0.0}}, {"method": "revPBE", "program": "our DFT code", "values": {"magnetic order": "none", "net spin moment": 0.0}, "vCPU_hours": 0.25, "longest_run": "Our DFT code, revPBE single point (16 atoms, 324 k-points): 22 s on 4 vCPUs (AMD EPYC)"}, {"method": "RPBE", "program": "our DFT code", "values": {"magnetic order": "none", "net spin moment": 0.0}, "vCPU_hours": 0.23, "longest_run": "Our DFT code, RPBE single point (16 atoms, 324 k-points): 22 s on 4 vCPUs (AMD EPYC)"}], "GGAs with dispersion forces": [{"method": "BEEF-vdW", "program": "VASP 6.6.1", "values": {"magnetic order": "none", "net spin moment": 0.0}}, {"method": "optB86b-vdW", "program": "VASP 6.6.1", "values": {"magnetic order": "none", "net spin moment": 0.0}}, {"method": "optB88-vdW", "program": "VASP 6.6.1", "values": {"magnetic order": "none", "net spin moment": 0.0}}, {"method": "PBE+D3", "program": "our DFT code", "values": {"magnetic order": "none", "net spin moment": 0.0}, "vCPU_hours": 0.13, "longest_run": "Our DFT code, PBE+D3 single point (16 atoms, 324 k-points): 17 s on 4 vCPUs (AMD EPYC)"}, {"method": "rev-vdW-DF2", "program": "VASP 6.6.1", "values": {"magnetic order": "none", "net spin moment": 0.0}}, {"method": "revPBE+D3", "program": "our DFT code", "values": {"magnetic order": "none", "net spin moment": 0.0}, "vCPU_hours": 0.14, "longest_run": "Our DFT code, revPBE+D3 single point (16 atoms, 441 k-points): 14 s on 4 vCPUs (AMD EPYC)"}, {"method": "rVV10", "program": "VASP 6.6.1", "values": {"magnetic order": "none", "net spin moment": 0.0}}, {"method": "vdW-DF-cx", "program": "VASP 6.6.1", "values": {"magnetic order": "none", "net spin moment": 0.0}}, {"method": "vdW-DF2", "program": "VASP 6.6.1", "values": {"magnetic order": "none", "net spin moment": 0.0}}, {"method": "vdW-DF3-opt2", "program": "VASP 6.6.1", "values": {"magnetic order": "none", "net spin moment": 0.0}}], "meta-GGAs": [{"method": "LAK", "program": "VASP 6.6.1", "qualified_as": {"magnetic order": "undecided"}, "values": {"magnetic order": "ferromagnetic", "net spin moment": 0.18}}, {"method": "MS2", "program": "VASP 6.6.1", "values": {"magnetic order": "none", "net spin moment": 0.0}}, {"method": "OFR2", "program": "VASP 6.6.1", "values": {"magnetic order": "none", "net spin moment": 0.0}}, {"method": "revTPSS", "program": "VASP 6.6.1", "values": {"magnetic order": "none", "net spin moment": 0.0}}, {"method": "r²SCAN", "program": "our DFT code", "values": {"magnetic order": "none", "net spin moment": 0.0}, "vCPU_hours": 0.29, "longest_run": "Our DFT code, r²SCAN single point (16 atoms, 324 k-points): 68 s on 4 vCPUs (AMD EPYC 7R43)"}, {"method": "r²SCAN", "program": "VASP 6.6.1", "values": {"magnetic order": "none", "net spin moment": 0.0}}, {"method": "r²SCAN", "program": "ABINIT 10.8.3", "values": {"magnetic order": "none", "net spin moment": 0.0}}, {"method": "r²SCAN+D3", "program": "our DFT code", "values": {"magnetic order": "none", "net spin moment": 0.0}, "vCPU_hours": 0.23, "longest_run": "Our DFT code, r²SCAN+D3 single point (16 atoms, 175 k-points, spin-polarised, light settings): 23 s on 4 vCPUs (AMD EPYC)"}, {"method": "r²SCAN+D4", "program": "our DFT code", "values": {"magnetic order": "none", "net spin moment": 0.0}, "vCPU_hours": 0.2, "longest_run": "Our DFT code, r²SCAN+D4 single point (16 atoms, 175 k-points, spin-polarised, light settings): 20 s on 4 vCPUs (AMD EPYC)"}, {"method": "r²SCAN+rVV10", "program": "our DFT code", "values": {"magnetic order": "none", "net spin moment": 0.0}, "vCPU_hours": 0.25, "longest_run": "Our DFT code, r²SCAN+rVV10 single point (16 atoms, 175 k-points, spin-polarised, light settings): 20 s on 16 vCPUs (Intel Xeon)"}, {"method": "r²SCAN-L", "program": "VASP 6.6.1", "values": {"magnetic order": "none", "net spin moment": 0.0}}, {"method": "SCAN", "program": "VASP 6.6.1", "values": {"magnetic order": "none", "net spin moment": 0.0}}], "hybrid functionals": [{"method": "B3LYP", "program": "our DFT code", "values": {"magnetic order": "none", "net spin moment": 0.0}, "vCPU_hours": 1.6, "longest_run": "Our DFT code, B3LYP relaxation (16 atoms, 45 k-points, 5 steps): 4.8 min on 16 vCPUs (AMD EPYC)"}, {"method": "HSE06", "program": "our DFT code", "values": {"magnetic order": "none", "net spin moment": 0.0}, "vCPU_hours": 1.5, "longest_run": "Our DFT code, HSE06 relaxation (16 atoms, 45 k-points, 5 steps): 4.4 min on 16 vCPUs (AMD EPYC)"}, {"method": "HSE06", "program": "VASP 6.6.1", "values": {"magnetic order": "none", "net spin moment": 0.0}}, {"method": "HSE06+D3", "program": "our DFT code", "values": {"magnetic order": "none", "net spin moment": 0.0}, "vCPU_hours": 2.2, "longest_run": "Our DFT code, HSE06+D3 relaxation (16 atoms, 45 k-points, 5 steps): 7.2 min on 16 vCPUs (AMD EPYC)"}, {"method": "HSEsol", "program": "our DFT code", "values": {"magnetic order": "none", "net spin moment": 0.0}, "vCPU_hours": 1.8, "longest_run": "Our DFT code, HSEsol relaxation (16 atoms, 45 k-points, 5 steps): 5.7 min on 16 vCPUs (AMD EPYC)"}, {"method": "PBE0", "program": "our DFT code", "values": {"magnetic order": "none", "net spin moment": 0.0}, "vCPU_hours": 1.8, "longest_run": "Our DFT code, PBE0 relaxation (16 atoms, 45 k-points, 5 steps): 5.6 min on 16 vCPUs (AMD EPYC)"}, {"method": "r²SCAN0", "program": "our DFT code", "values": {"magnetic order": "none", "net spin moment": 0.0}, "vCPU_hours": 2.2, "longest_run": "Our DFT code, r²SCAN0 relaxation (16 atoms, 45 k-points, 5 steps): 7.1 min on 16 vCPUs (Intel Xeon)"}, {"method": "r²SCANh", "program": "our DFT code", "values": {"magnetic order": "none", "net spin moment": 0.0}, "vCPU_hours": 1.0, "longest_run": "Our DFT code, r²SCANh relaxation (16 atoms, 45 k-points, 4 steps): 2.8 min on 16 vCPUs (AMD EPYC)"}]}, "without_a_value": [{"methods": ["AM05 in VASP"], "why": "It gave no result. The electrons did not reach self-consistency."}]}